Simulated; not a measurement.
{"formula": "ScZn4Ga", "space_group": "P6/mmm", "property": "orbital make-up of the electronic states", "method": {"name": "r²SCAN, with Löwdin's projections of the states", "program": "our DFT code", "known_error": "In our tests on 61 crystals, our DFT code and VASP agreed within 0.05 eV on a centre and 1 point on a share nine times in ten, but another choice of orbitals often changes a share by 10 to 60% of itself, and typically moves a centre by 0.1 eV, or by 0.3 for an early metal's d and 0.7 for a metal's p."}, "notes": ["Our DFT code projects the states on free atoms' orbitals, made orthogonal by Löwdin's method, and our own script averages over energy, so counts and shares are approximate.", "A shell's centre is the mean energy of the middle 80% of its filled states, over all its element's atoms, and its marks are the means around their 10% and 90% points. Its count includes its share of the bonds, so a formally empty shell has one too.", "In our tests against measurement (in arXiv:1505.05245 and arXiv:2007.11150), r²SCAN put the d states of Zn and Cd 1.6 to 3.2 eV too high.", "Energies are from the Fermi level, and states are counted down to −17 eV. A shell may have gaps between its marks, so its centre is a mean and needn't be a level. Weight in a distant band can pull a mark far out, and the centre too.", "Densities of states are of both spins, and are converged to about 5%, except beside narrow peaks and in dips. Those at the Fermi level are averaged over about 0.1 eV, so beside a steep edge they take in its tail.", "The d shell of Sc is wide enough to take in part of the neighbours' states, so its weight in the filled states and at the Fermi level can be too high."], "caution": "Some of these results are doubtful; see the notes after them.", "structure": {"cell": {"a": 4.368, "c": 5.808}, "sites": [["Sc", "1a", 0, 0, 0], ["Zn", "4h", "1/3", "2/3", 0.2398], ["Ga", "1b", 0, 0, 0.5]], "relaxed_in": "r²SCAN", "starting_structure": "a calculated one from the Alexandria database"}, "values": {"filled_shells": {"Sc 3d": {"electrons_per_atom": 2.5, "centre_eV": -1.99, "lower_mark_eV": -6.0, "upper_mark_eV": -0.2}, "Zn 3d": {"electrons_per_atom": 10.0, "centre_eV": -7.7, "lower_mark_eV": -8.2, "upper_mark_eV": -7.2}, "Ga 4s": {"electrons_per_atom": 1.6, "centre_eV": -6.5, "lower_mark_eV": -9.4, "upper_mark_eV": -2.7}, "Ga 4p": {"electrons_per_atom": 3.2, "centre_eV": -3.36, "lower_mark_eV": -7.6, "upper_mark_eV": -0.9}}, "states_at_the_fermi_level_per_eV_per_atom": 0.34, "mean_states_per_eV_per_atom_in_ranges_from_the_fermi_level": {"−1.5 to 0 eV": 0.36, "−0.3 to 0 eV": 0.46, "0 to 0.3 eV": 0.32, "0 to 1.5 eV": 0.38}, "shares_at_the_fermi_level_percent": {"Sc 3d": 39, "Ga 4p": 14, "Ga 4s": 3, "Zn 3d": 2, "the rest": 41}, "states_at_the_fermi_level_per_eV_per_atom_of_its_element": {"Sc 3d": 0.81, "Zn 3d": 0.01, "Ga 4s": 0.061, "Ga 4p": 0.29}}, "ground_state": {"method": "r²SCAN", "program": "our DFT code", "energy_above_hull_meV_per_atom": 98, "magnetic_order": "none"}, "notes_on_the_results": {"notes": ["Within 1.5 eV of the Fermi level the density of states, per eV and atom and averaged over about 0.1 eV, is highest (0.59) at +1.15 eV. Within 1.5 eV of the Fermi level it is lowest (0.27) at −0.85 eV.", "The rest of the states lies in shells that aren't named, such as most elements' outer s, or in no orbital, as between the atoms. At the Fermi level it is so large that the named shells are a poor description. Most metals' empty p shells aren't projected on, so their neighbours' counts and shares take in part of that weight."]}, "run_times": {"this_property": ["Our DFT code, r²SCAN single point with density of states (6 atoms, 486 k-points, 3,468-point k-mesh for the density of states): 21 s on 4 vCPUs (AMD EPYC)."]}}